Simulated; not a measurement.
{"formula": "Bi2SeS2", "space_group": "R-3m", "property": "relaxed structure and formation energy", "method": {"name": "r²SCAN+rVV10", "program": "dft", "known_error": "On layered crystals in our tests, it missed measured formation enthalpies by 0.08 eV per atom and volumes by 1.9% on average. Its competing phases and elements may have used any of our builds. Put on one zero, their energies agreed within 0.13 meV per atom in nine of ten, but about one magnetic run in fifty ended in another state."}, "notes": ["The values with spin–orbit coupling rest on a further run, with no atom moved. All the others leave it out. In our tests on four compounds of Pb, formation energies lay 0.12 eV per atom below measured enthalpies on average without the coupling, and 0.03 below with it.", "The hull is built from a list of measured and predicted phases of these elements, in the same method. Most of those were relaxed by a learned potential and then loosely by DFT, which in a few left the potential's cell as it was.", "Without spin–orbit coupling, which lowers free atoms of Tl, Pb, Bi and Po, the cohesive energy is too high.", "The formation energy is relative to rhombohedral Bi, trigonal Se and orthorhombic S₈.", "Our list of phases has no other structure of this formula, so none was compared.", "Its two gaps alone don't show whether spin–orbit coupling has inverted the bands.", "Without spin–orbit coupling, the gap in r²SCAN+rVV10 of a compound of Pb, Bi or Po can be far wider than the real one, as it is in PbTe and Bi₂Te₃.", "With spin–orbit coupling a gap in r²SCAN+rVV10 is usually too narrow, unless the bands are inverted, so it needn't be nearer the real one than the gap without."], "values": {"formation_energy_eV_per_atom": -0.408, "energy_above_hull_meV_per_atom": 42, "cohesive_energy_eV_per_atom": 3.2, "band_gap_eV": 1.06, "gap_is_direct": true, "least_direct_gap_eV": 1.06, "density_g_per_cm3": 6.86, "volume_Å3_per_atom": 27.15, "magnetic_order": "none", "formation_energy_with_spin_orbit_eV_per_atom": -0.284, "band_gap_with_spin_orbit_eV": 0.37, "least_direct_gap_with_spin_orbit_eV": 0.37, "dimensions_of_bonding": 2, "is_polar": false, "nearest_neighbours_Å": {"Bi–S": 2.73, "Bi–Se": 3.07}, "neighbours": {"Bi": "3 S at 2.73 Å and 3 Se at 3.07 Å [BiS₃Se₃ octahedron, angles 83 to 96°]", "Se": "6 Bi at 3.07 Å", "S": "3 Bi at 2.73 Å"}, "lowest_mixture_of_other_formulas": [{"formula": "Bi2S3", "space_group": "Pnma", "share_of_atoms": 0.5, "formation_energy_eV_per_atom": -0.454, "structure_is_from": "the Materials Project"}, {"formula": "Bi2Se2S", "space_group": "R-3m", "share_of_atoms": 0.5, "formation_energy_eV_per_atom": -0.445, "structure_is_by_analogy": true}], "energy_above_that_mixture_meV_per_atom": 42}, "structure": {"cell": {"a": 4.065, "c": 28.455}, "sites": [["Bi", "6c", 0, 0, 0.4027], ["Se", "3a", 0, 0, 0], ["S", "6c", 0, 0, 0.2147]], "relaxed_in": "r²SCAN+rVV10", "before_relaxation": {"source": "a calculated one from the Alexandria database", "space_group": "R-3m", "cell": {"a": 4.103, "c": 31.322}, "sites": [["Bi", "6c", 0, 0, 0.3968], ["Se", "3a", 0, 0, 0], ["S", "6c", 0, 0, 0.2248]]}}, "notes_on_the_results": {"notes": ["DFT reaches this structure both by itself and after a learned potential has taken the relaxation's first steps. No distortion of lower symmetry was looked for, except any that an order of spins or orbitals brings, so the crystal may be unstable against one.", "Through its 3 Se and 3 S, Bi shares edges with 9 Bi, and corners with 3 Bi (Bi–Se–Bi 180°).", "The strongest bonds, judged by their lengths, form layers, and the shortest contact between those is S–S at 3.60 Å.", "No moments survive from a start with parallel spins.", "The band gap is direct, at Γ."]}, "run_times": {"relaxation_and_ground_state": ["The learned potential PET-MAD, first guess at the structure, which DFT may not use (5 atoms): 15 s on 4 vCPUs (AMD EPYC).", "r²SCAN+rVV10 single point, 3 runs (5 atoms): from 4 s to 6 s (both of those: 100 k-points, spin-polarised) on 4 vCPUs (AMD EPYC 9R45), summing to 14 s.", "r²SCAN+rVV10 relaxation, 4 runs (5 atoms): from 5 s (49 k-points, 6 steps) to 9 s (100 k-points, 7 steps) on 4 vCPUs, summing to 26 s.", "r²SCAN+rVV10 single point with band energies, 2 runs (5 atoms, 100 k-points): 7 s (bands at 59 k-points) and 7 s (bands at 15 k-points) on 4 vCPUs.", "r²SCAN+rVV10+SOC single point with band energies, 2 runs (5 atoms, 64 k-points): 9 s (bands at 8 k-points) and 13 s (with a search for the band edges over many further k-points) on 4 vCPUs (Intel Xeon 6975P-C).", "Together these used 6.1 vCPU-minutes."]}}